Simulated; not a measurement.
{"material": "monolayer antimonene on PdTe₂", "family": "contacts to monolayer semiconductors", "design": {"channel": "antimonene", "contact": "PdTe2", "face": null}, "system": "monolayer antimonene on PdTe₂", "channel": "antimonene", "contact": "PdTe₂", "contact_structure": "1T", "contact_face": "(0001)", "method": "One unstrained sheet on a slab of the contact, relaxed in r²SCAN+rVV10 by our DFT code, with 0.1 eV of Gaussian smearing, from a structure that the learned potential PET-MAD had chosen and relaxed. The free sheet's HSE06 band edges, with spin–orbit shifts from r²SCAN in VASP, are placed by the electrostatic potential at the sheet's innermost atoms. The values are the cells' weighted mean.", "check_against_measurements": {"summary": "Against published spectra of 18 monolayers on clean conductors (such as those of Bruix et al.), hole barriers were 0.20 eV off (root mean square, and 0.64 at worst), and the change from one channel to another 0.13 eV off, while three monolayer transistors' electron barriers (Xing et al. and Liu et al.) were 0.16 to 0.63 eV under the calculated ones. The change from one contact to another is much less sure: in those spectra it was 0.23 eV off, no better than predicting no change (0.20), and in devices, mostly of thicker flakes that were calculated as one sheet, it was 0.34 eV off against 0.42, a gain that rests on one laboratory's series, with only 5 of 14 large calculated changes measured at half their size or more. One more measured contact gave no result, as its relaxation didn't settle. A later comparison, with one spectrum each of MoSSe, WSSe, PtTe₂, phosphorene, arsenene and PbI₂ (such as that of Sakano et al.), was worse: their hole barriers were 0.38 eV off (0.73 for phosphorene), and a change of channel 0.41 eV, against 0.73 for predicting none. Beyond those, only the dichalcogenides of Mo and W, PtSe₂, InSe and GaSe were compared. The other properties, the metallic compounds and most of the other contacts weren't.", "properties": {"electron barrier": {"bar": "missed, with an error of 0.23 eV in a change of contact in spectra, against 0.20 for predicting no change, though it met the bar in devices and, over all the spectra, for a change of channel", "least_change_taken_as_resolved": "0.45 eV"}, "hole barrier": {"bar": "missed, with an error of 0.23 eV in a change of contact in spectra, against 0.20 for predicting no change, though it met the bar in devices and, over all the spectra, for a change of channel", "least_change_taken_as_resolved": "0.45 eV"}}, "failed": {"a barrier's change between two contacts, against spectra": "an error in a change of 0.23 eV, against a bar of 0.40 and 0.20 for predicting no change, though it beat that against devices"}}, "limits": "This is an ideal, clean and static contact to an undoped sheet, unlike a metal that is evaporated straight onto one. The free sheet's edges are moved rigidly, which leaves out the contact's screening of the gap and the mixing of their states. Barriers read from transistors can be far lower. Only pure Fe, Co and Ni have spin, and no charge density wave is looked for, though a contact's free top layer can relax into one. The sheet can shift one thin slab's work function by up to about 0.3 eV.", "caution": "Some of these results are doubtful; see the notes after them.", "definitions": "The electron barrier is the sheet's conduction edge less the Fermi level, and the hole barrier the Fermi level less its valence edge. The spacing is between the two facing planes of atoms. The work of separation parts the two without letting either relax.", "free_sheet": {"structure": "buckled honeycomb", "lattice_A": [4.071, 4.071], "ionisation_energy_eV": 4.9, "electron_affinity_eV": 3.431}, "values": {"electron_barrier_eV": 0.906, "hole_barrier_eV": 0.564, "work_function_of_slab_underside_eV": 4.806, "vacuum_level_change_on_adding_sheet_eV": -0.452, "rigid_work_of_separation_J_per_m2": 0.446, "spacing_between_outer_planes_A": 2.74}, "cells": [{"contact_thickness": "2 layers", "contact_strains": [0.0051, 0.0051], "area_A2": 14.35, "weight": 0.871, "values": {"electron_barrier_eV": 0.903, "hole_barrier_eV": 0.566, "work_function_of_slab_underside_eV": 4.806, "vacuum_level_change_on_adding_sheet_eV": -0.456, "rigid_work_of_separation_J_per_m2": 0.471, "spacing_between_outer_planes_A": 2.667}, "largest_force_eV_per_A": 0.005, "structure_from_learned_potential": {"cell_A": [[4.071, 0.0, 0.0], [-2.035, 3.525, 0.0], [0.0, 0.0, 26.507]], "symbols": ["Sb", "Sb", "Te", "Pd", "Te", "Te", "Pd", "Te"], "positions_A": [[2.047, 1.158, 17.85], [4.082, 2.333, 19.507], [0.004, -0.006, 15.005], [2.041, 1.168, 13.629], [0.006, 2.342, 12.27], [0.0, 0.0, 9.706], [2.035, 1.175, 8.366], [0.0, 2.35, 7.0]]}, "structure_after_dft": {"cell_A": [[4.071, 0.0, 0.0], [-2.035, 3.525, 0.0], [0.0, 0.0, 26.507]], "symbols": ["Sb", "Sb", "Te", "Pd", "Te", "Te", "Pd", "Te"], "positions_A": [[2.041, 1.167, 17.669], [4.076, 2.342, 19.298], [0.003, -0.004, 15.002], [2.038, 1.172, 13.607], [0.002, 2.347, 12.259], [0.0, 0.0, 9.841], [2.035, 1.175, 8.508], [0.0, 2.35, 7.145]]}}, {"contact_thickness": "2 layers", "contact_strains": [-0.0343, -0.0343], "area_A2": 172.2, "weight": 0.129, "values": {"electron_barrier_eV": 0.925, "hole_barrier_eV": 0.545, "work_function_of_slab_underside_eV": 4.8, "vacuum_level_change_on_adding_sheet_eV": -0.42, "rigid_work_of_separation_J_per_m2": 0.283, "spacing_between_outer_planes_A": 3.23}, "largest_force_eV_per_A": 0.002, "structure_from_learned_potential": {"cell_A": [[0.0, 14.101, 0.0], [-12.212, -7.051, 0.0], [0.0, 0.0, 27.502]], "symbols": ["Sb", "Sb", "Sb", "Sb", "Sb", "Sb", "Sb", "Sb", "Sb", "Sb", "Sb", "Sb", "Sb", "Sb", "Sb", "Sb", "Sb", "Sb", "Sb", "Sb", "Sb", "Sb", "Sb", "Sb", "Te", "Te", "Te", "Te", "Te", "Te", "Te", "Te", "Te", "Te", "Te", "Te", "Te", "Pd", "Pd", "Pd", "Pd", "Pd", "Pd", "Pd", "Pd", "Pd", "Pd", "Pd", "Pd", "Pd", "Te", "Te", "Te", "Te", "Te", "Te", "Te", "Te", "Te", "Te", "Te", "Te", "Te", "Te", "Te", "Te", "Te", "Te", "Te", "Te", "Te", "Te", "Te", "Te", "Te", "Te", "Pd", "Pd", "Pd", "Pd", "Pd", "Pd", "Pd", "Pd", "Pd", "Pd", "Pd", "Pd", "Pd", "Te", "Te", "Te", "Te", "Te", "Te", "Te", "Te", "Te", "Te", "Te", "Te", "Te"], "positions_A": [[-21.274, 1.413, 18.743], [-19.318, 2.597, 20.498], [-17.209, 1.502, 18.878], [-15.138, 2.666, 20.502], [-19.295, 4.97, 18.869], [-17.284, 6.25, 20.48], [-21.341, 8.555, 18.758], [-19.313, 9.701, 20.437], [-15.24, 5.028, 18.864], [-13.138, 6.264, 20.381], [-17.324, 8.534, 18.725], [-15.217, 9.743, 20.269], [-19.287, 12.033, 18.756], [-17.19, 13.158, 20.385], [-11.112, 5.01, 18.758], [-9.081, 6.148, 20.445], [-13.208, 8.52, 18.603], [-11.174, 9.679, 20.274], [-15.198, 12.092, 18.61], [-13.138, 13.22, 20.281], [-11.116, 12.036, 18.613], [-9.198, 13.23, 20.388], [-13.143, 15.654, 18.747], [-11.127, 16.792, 20.449], [0.031, -0.012, 15.528], [-0.94, 3.798, 15.533], [-3.679, 1.048, 15.498], [-6.515, -1.596, 15.44], [-9.4, -4.256, 15.496], [-1.944, 7.538, 15.502], [-4.728, 4.856, 15.527], [-7.466, 2.174, 15.564], [-10.325, -0.514, 15.529], [-2.805, 11.322, 15.444], [-5.689, 8.692, 15.436], [-8.484, 6.001, 15.561], [-11.285, 3.208, 15.567], [-1.512, 1.616, 14.042], [-2.538, 5.383, 14.042], [-5.299, 2.676, 14.069], [-8.132, 0.036, 14.059], [-10.973, -2.663, 14.042], [-3.467, 9.179, 13.995], [-6.297, 6.482, 14.053], [-9.077, 3.792, 14.14], [-11.929, 1.077, 14.076], [-4.328, -1.098, 13.993], [-7.212, -3.758, 13.993], [-10.002, 7.625, 14.069], [-0.585, 11.908, 14.062], [-2.115, -0.553, 12.583], [-3.115, 3.206, 12.59], [-5.932, 0.531, 12.595], [-8.789, -2.111, 12.583], [-11.55, -4.846, 12.589], [-4.108, 6.993, 12.581], [-6.899, 4.29, 12.648], [-9.731, 1.653, 12.655], [-0.357, 5.977, 12.592], [-5.002, 10.842, 12.557], [-7.826, 8.142, 12.594], [-10.6, 5.431, 12.653], [-1.254, 9.753, 12.601], [0.0, 0.0, 9.905], [-0.939, 3.796, 9.905], [-3.758, 1.085, 9.905], [-6.576, -1.627, 9.905], [-9.394, -4.339, 9.905], [-1.879, 7.593, 9.905], [-4.697, 4.881, 9.905], [-7.515, 2.169, 9.905], [-10.333, -0.542, 9.905], [-2.818, 11.389, 9.905], [-5.636, 8.678, 9.905], [-8.454, 5.966, 9.905], [-11.272, 3.254, 9.905], [-1.566, 1.627, 8.469], [-2.505, 5.424, 8.469], [-5.323, 2.712, 8.469], [-8.141, 0.0, 8.469], [-10.959, -2.712, 8.469], [-3.444, 9.22, 8.469], [-6.262, 6.508, 8.469], [-9.081, 3.796, 8.469], [-11.899, 1.085, 8.469], [-4.384, -1.085, 8.469], [-7.202, -3.796, 8.469], [-10.02, 7.593, 8.469], [-0.626, 11.932, 8.469], [-2.192, -0.542, 7.0], [-3.131, 3.254, 7.0], [-5.949, 0.542, 7.0], [-8.768, -2.169, 7.0], [-11.586, -4.881, 7.0], [-4.071, 7.05, 7.0], [-6.889, 4.339, 7.0], [-9.707, 1.627, 7.0], [-0.313, 5.966, 7.0], [-5.01, 10.847, 7.0], [-7.828, 8.135, 7.0], [-10.646, 5.424, 7.0], [-1.252, 9.762, 7.0]]}, "structure_after_dft": {"cell_A": [[0.0, 14.101, 0.0], [-12.212, -7.051, 0.0], [0.0, 0.0, 27.502]], "symbols": ["Sb", "Sb", "Sb", "Sb", "Sb", "Sb", "Sb", "Sb", "Sb", "Sb", "Sb", "Sb", "Sb", "Sb", "Sb", "Sb", "Sb", "Sb", "Sb", "Sb", "Sb", "Sb", "Sb", "Sb", "Te", "Te", "Te", "Te", "Te", "Te", "Te", "Te", "Te", "Te", "Te", "Te", "Te", "Pd", "Pd", "Pd", "Pd", "Pd", "Pd", "Pd", "Pd", "Pd", "Pd", "Pd", "Pd", "Pd", "Te", "Te", "Te", "Te", "Te", "Te", "Te", "Te", "Te", "Te", "Te", "Te", "Te", "Te", "Te", "Te", "Te", "Te", "Te", "Te", "Te", "Te", "Te", "Te", "Te", "Te", "Pd", "Pd", "Pd", "Pd", "Pd", "Pd", "Pd", "Pd", "Pd", "Pd", "Pd", "Pd", "Pd", "Te", "Te", "Te", "Te", "Te", "Te", "Te", "Te", "Te", "Te", "Te", "Te", "Te"], "positions_A": [[-21.239, 1.417, 18.684], [-19.339, 2.579, 20.486], [-17.211, 1.526, 18.889], [-15.125, 2.655, 20.481], [-19.277, 4.942, 18.88], [-17.294, 6.264, 20.465], [-21.346, 8.532, 18.646], [-19.332, 9.708, 20.303], [-15.281, 5.015, 18.869], [-13.133, 6.271, 20.257], [-17.344, 8.488, 18.662], [-15.222, 9.747, 20.112], [-19.278, 12.033, 18.648], [-17.193, 13.136, 20.272], [-11.131, 5.014, 18.641], [-9.097, 6.126, 20.308], [-13.221, 8.513, 18.475], [-11.189, 9.669, 20.123], [-15.204, 12.101, 18.489], [-13.137, 13.21, 20.132], [-11.114, 12.024, 18.495], [-9.22, 13.229, 20.275], [-13.174, 15.678, 18.682], [-11.115, 16.792, 20.309], [0.025, -0.011, 15.452], [-0.943, 3.799, 15.477], [-3.664, 1.05, 15.44], [-6.526, -1.591, 15.394], [-9.412, -4.238, 15.436], [-1.955, 7.527, 15.438], [-4.729, 4.863, 15.45], [-7.463, 2.178, 15.473], [-10.33, -0.512, 15.451], [-2.804, 11.329, 15.396], [-5.692, 8.693, 15.392], [-8.49, 6.011, 15.47], [-11.291, 3.206, 15.475], [-1.515, 1.622, 13.969], [-2.54, 5.383, 13.968], [-5.292, 2.677, 13.997], [-8.132, 0.033, 13.989], [-10.982, -2.661, 13.969], [-3.475, 9.186, 13.946], [-6.298, 6.496, 13.984], [-9.081, 3.797, 14.054], [-11.942, 1.073, 14.0], [-4.336, -1.097, 13.946], [-7.214, -3.753, 13.945], [-10.01, 7.64, 13.995], [-0.598, 11.91, 13.99], [-2.135, -0.551, 12.54], [-3.114, 3.209, 12.539], [-5.927, 0.525, 12.55], [-8.786, -2.117, 12.54], [-11.558, -4.839, 12.539], [-4.109, 7.009, 12.538], [-6.891, 4.3, 12.601], [-9.737, 1.646, 12.606], [-0.365, 5.974, 12.541], [-5.009, 10.846, 12.518], [-7.827, 8.16, 12.548], [-10.613, 5.442, 12.603], [-1.273, 9.753, 12.553], [0.0, 0.0, 10.003], [-0.939, 3.796, 10.003], [-3.758, 1.085, 10.003], [-6.576, -1.627, 10.003], [-9.394, -4.339, 10.003], [-1.879, 7.593, 10.003], [-4.697, 4.881, 10.003], [-7.515, 2.169, 10.003], [-10.333, -0.542, 10.003], [-2.818, 11.389, 10.003], [-5.636, 8.678, 10.003], [-8.454, 5.966, 10.003], [-11.272, 3.254, 10.003], [-1.566, 1.627, 8.584], [-2.505, 5.424, 8.584], [-5.323, 2.712, 8.584], [-8.141, 0.0, 8.584], [-10.959, -2.712, 8.584], [-3.444, 9.22, 8.584], [-6.262, 6.508, 8.584], [-9.081, 3.796, 8.584], [-11.899, 1.085, 8.584], [-4.384, -1.085, 8.584], [-7.202, -3.796, 8.584], [-10.02, 7.593, 8.584], [-0.626, 11.932, 8.584], [-2.192, -0.542, 7.116], [-3.131, 3.254, 7.116], [-5.949, 0.542, 7.116], [-8.768, -2.169, 7.116], [-11.586, -4.881, 7.116], [-4.071, 7.05, 7.116], [-6.889, 4.339, 7.116], [-9.707, 1.627, 7.116], [-0.313, 5.966, 7.116], [-5.01, 10.847, 7.116], [-7.828, 8.135, 7.116], [-10.646, 5.424, 7.116], [-1.252, 9.762, 7.116]]}}], "notes_on_the_results": {"notes": ["the two cells' spacings differ by over 0.5 Å, so they are bound in unlike ways, and their mean is neither one's", "in the second cell, the contact's top layer has distorted, by up to 0.10 Å, as in a charge density wave that fits this cell or by the sheet's pull, while the slab's bottom was held flat, so the barriers and the step in the vacuum level include any change that this makes in the contact"]}, "run_times": ["starting structure from the learned potential PET-MAD, 2 runs (8 to 102 atoms): 18 to 53 s each on 16 vCPUs (AMD EPYC).", "r²SCAN+rVV10 relaxation in our DFT code (8 atoms): 44 s on 16 vCPUs (Intel Xeon).", "r²SCAN+rVV10 single point in our DFT code (8 atoms): 28 s on 16 vCPUs (Intel Xeon).", "r²SCAN+rVV10 single points on the whole and its two parts in our DFT code (8 atoms): 17 s on 16 vCPUs (AMD EPYC).", "r²SCAN+rVV10 relaxation in our DFT code (102 atoms): 662 s on 60 vCPUs (AMD EPYC).", "r²SCAN+rVV10 single point in our DFT code (102 atoms): 265 s on 60 vCPUs (AMD EPYC).", "r²SCAN+rVV10 single points on the whole and its two parts in our DFT code (102 atoms): 168 s on 60 vCPUs (AMD EPYC)."]}